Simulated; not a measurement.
{"material": "amorphous La₀.₆Ta₀.₄O₁.₉ on monolayer MoS₂", "family": "amorphous insulators on monolayer channels", "design": {"channel": "MoS2", "host": "La", "guest": "Ta", "share": 0.4, "nitrogen": 0}, "what": "one periodic stack of amorphous La₀.₆Ta₀.₄O₁.₉ and monolayer MoS₂, with two interfaces", "formula": "La22Mo12Ta14H8O72S24", "method": "A stack is periodic, with one perfect trigonal prismatic sheet of 12 formula units between the two faces of a film of the insulator. The film was melted and quenched alone by the learned potential PET-MAD, with every mass set to 25 u, and four hydrogens on each face, which extra anions balance (two H₂O in an oxide). Restraints kept it within 21 Å, the anions apart, and each hydrogen on an anion near its face. That potential, with D3's dispersion, laid the sheet on the film and set the stack's height. Then r²SCAN+rVV10 relaxed its atoms for up to about eight steps at Γ, and r²SCAN at one other k-point lined up the sheet and the film's middle by the potentials at their atoms. The insulator's edges are medians over 6 cells of the glass alone, which PET-MAD quenched and r²SCAN relaxed. They are from PBE0 with 1/ε∞ of exact exchange, in one snapshot of PET-MAD's zero-point and 300 K vibrations. The sheet is cut from the 2H crystal, as r²SCAN+rVV10 relaxes that. Its edges are the free sheet's in HSE06, each moved as spin–orbit coupling moves r²SCAN's. The code is our DFT code, but for the crystal, the spin–orbit shifts and the glass's ε∞, which are VASP's.", "check_against_measurements": {"summary": "This method failed its check, against 20 barriers for holes by photoemission on MoS₂ and WS₂ of one or more layers. A change of insulator was 1.31 eV off (root mean square), where 0.5 was allowed and predicting no change gives 1.28. The values were 1.0 eV off, and the worst, one each of TiO₂ and ZnO, 2.5 eV. Three changes of channel on silica were 0.95 eV off, against 0.57. Six conduction edges by internal photoemission were from 0.4 eV too low to 1.4 eV too high. These figures are from before hydrogen was tethered to the anions in the melt. The channel's gap, which the barrier for electrons subtracts, is unchecked, as are the density, the permittivity and the bonds.", "properties": {}}, "caveats": ["The barriers rest on the dipoles of the film's faces, which the potential and the assumed amount of hydrogen set, and the standard errors leave that out. The potential feels no long-range field, and nothing keeps a film unpolarised. So a stack's barriers are for the film's middle, between faces whose own can differ by 2 eV. An insulator that is grown on a sheet may meet it quite differently, and its screening of the sheet's gap isn't included.", "A stack has a gap if r²SCAN gives it over 0.3 eV at its one k-point. The others are averaged in, and the mean is unsound if they are the majority.", "By our own rule, a cell is partly crystallised if its cations' strongest Bragg peak is over half a perfect crystal's. Glassy ones have 0.15 to 0.4 of it, and some lie between.", "The hybrid's gaps of these glasses can miss those of real films by about 2 eV either way. Silica's is 9.9 eV against a measured 8.9 (Afanas'ev and Stesmans, 2000).", "The quick quench leaves defects in some films, such as molecules of water, or silicon with under four anions."], "this_stack": {"electron_barrier_ev": 3.508, "hole_barrier_ev": 0.278, "r2scan_gap_at_one_k_point_ev": 1.368}, "mean_of_all_stacks": {"electron_barrier_ev": 3.2, "hole_barrier_ev": 0.585, "percent_with_a_gap": 100.0}, "partly_crystallised": false, "strongest_bragg_peak_of_the_cations": 0.315, "closest_pair_across_without_hydrogen": {"atoms": "S–O", "angstrom": 2.99}, "hydrogens_on_no_anion": 0, "oxygens_with_two_or_more_hydrogens": 1, "quench_ps": 14.7, "structure_from_learned_potential": {"lattice_angstrom": [[11.0, 0.0, 0.0], [-5.5, 9.526, 0.0], [0.0, 0.0, 24.419]], "sites_fractional": [["Mo", 0.1705, 0.6858, 0.073], ["S", 0.835, 0.3528, 0.0115], ["S", 0.8368, 0.3496, 0.1357], ["Mo", 0.3389, 0.0195, 0.0725], ["S", 0.0025, 0.6837, 0.0098], ["S", 0.0054, 0.6886, 0.1371], ["Mo", 0.1709, 0.1884, 0.071], ["S", 0.836, 0.8508, 0.0085], ["S", 0.837, 0.8538, 0.1361], ["Mo", 0.3372, 0.5195, 0.0726], ["S", 0.0022, 0.1854, 0.0071], ["S", 0.0038, 0.1851, 0.1349], ["Mo", 0.5027, 0.8512, 0.0731], ["S", 0.1707, 0.52, 0.0088], ["S", 0.1702, 0.5188, 0.1364], ["Mo", 0.5037, 0.3537, 0.0735], ["S", 0.1706, 0.0185, 0.0086], ["S", 0.1708, 0.0216, 0.1337], ["Mo", 0.6692, 0.685, 0.0729], ["S", 0.3396, 0.355, 0.0084], ["S", 0.3359, 0.3531, 0.1359], ["Mo", 0.8369, 0.0187, 0.0719], ["S", 0.5036, 0.686, 0.0093], ["S", 0.5031, 0.6855, 0.1364], ["Mo", 0.6671, 0.1836, 0.0736], ["S", 0.3372, 0.8524, 0.009], ["S", 0.337, 0.8529, 0.1367], ["Mo", 0.8358, 0.5205, 0.074], ["S", 0.5034, 0.1881, 0.0099], ["S", 0.5025, 0.186, 0.1372], ["Mo", 0.0021, 0.8509, 0.0721], ["S", 0.6703, 0.5189, 0.0097], ["S", 0.6693, 0.5205, 0.1377], ["Mo", 0.0052, 0.3521, 0.0721], ["S", 0.6686, 0.0187, 0.0098], ["S", 0.6707, 0.018, 0.1366], ["La", 0.7569, 0.089, 0.4332], ["O", 0.9569, 0.4341, 0.7093], ["O", 0.0297, 0.8093, 0.8953], ["O", 0.3119, 0.482, 0.7505], ["Ta", 0.9963, 0.3582, 0.7704], ["O", 0.1885, 0.4225, 0.646], ["O", 0.136, 0.9886, 0.7952], ["O", 0.815, 0.7066, 0.7229], ["O", 0.7023, 0.8496, 0.4193], ["La", 0.1098, 0.599, 0.6456], ["O", 0.4797, 0.4152, 0.7031], ["La", 0.5282, 0.8638, 0.6304], ["La", 0.7338, 0.4554, 0.7462], ["O", 0.8631, 0.8797, 0.7984], ["O", 0.2755, 0.943, 0.3189], ["La", 0.1092, 0.2325, 0.3552], ["La", 0.7837, 0.7385, 0.6302], ["O", 0.4433, 0.2223, 0.4142], ["Ta", 0.0466, 0.6664, 0.8604], ["Ta", 0.3562, 0.8325, 0.4936], ["O", 0.9356, 0.4995, 0.8972], ["O", 0.8645, 0.395, 0.3578], ["O", 0.0092, 0.9492, 0.6815], ["O", 0.9541, 0.1824, 0.5387], ["Ta", 0.5265, 0.3948, 0.381], ["La", 0.4373, 0.5136, 0.5333], ["O", 0.9932, 0.304, 0.4288], ["O", 0.2494, 0.1805, 0.8753], ["Ta", 0.0152, 0.8477, 0.7437], ["O", 0.0576, 0.6718, 0.3669], ["Ta", 0.448, 0.0941, 0.7268], ["Ta", 0.6767, 0.727, 0.7804], ["O", 0.8468, 0.1047, 0.3426], ["O", 0.7209, 0.4971, 0.6514], ["La", 0.1178, 0.9538, 0.258], ["O", 0.9869, 0.4729, 0.5669], ["La", 0.1577, 0.9239, 0.4049], ["O", 0.791, 0.2842, 0.4926], ["La", 0.2221, 0.9621, 0.6188], ["La", 0.8343, 0.5938, 0.3217], ["O", 0.5314, 0.0439, 0.2666], ["O", 0.3193, 0.796, 0.5714], ["O", 0.5275, 0.9988, 0.4993], ["O", 0.3639, 0.3968, 0.3557], ["La", 0.7404, 0.2387, 0.2885], ["O", 0.4621, 0.1691, 0.5937], ["O", 0.1152, 0.5243, 0.8083], ["La", 0.3555, 0.7128, 0.7822], ["La", 0.9476, 0.653, 0.516], ["Ta", 0.1461, 0.1907, 0.513], ["O", 0.9637, 0.67, 0.7938], ["O", 0.5175, 0.645, 0.6166], ["La", 0.9876, 0.1406, 0.6447], ["La", 0.5487, 0.239, 0.503], ["O", 0.3357, 0.2584, 0.5084], ["La", 0.4127, 0.6359, 0.3854], ["Ta", 0.3742, 0.5148, 0.6738], ["O", 0.355, 0.8491, 0.4084], ["O", 0.5144, 0.5361, 0.4424], ["O", 0.2465, 0.7678, 0.8595], ["O", 0.6564, 0.6457, 0.3533], ["La", 0.3669, 0.0249, 0.8632], ["O", 0.5729, 0.128, 0.8988], ["O", 0.6138, 0.3716, 0.3191], ["O", 0.158, 0.1909, 0.2552], ["O", 0.3935, 0.6859, 0.4817], ["O", 0.993, 0.2996, 0.2567], ["O", 0.4361, 0.9594, 0.7806], ["O", 0.3753, 0.3729, 0.6146], ["O", 0.0474, 0.9991, 0.3381], ["O", 0.3008, 0.1183, 0.6999], ["O", 0.603, 0.2453, 0.6918], ["Ta", 0.4531, 0.9525, 0.3323], ["Ta", 0.985, 0.3586, 0.5095], ["O", 0.598, 0.0979, 0.3722], ["O", 0.8904, 0.791, 0.2664], ["O", 0.8746, 0.4748, 0.2495], ["O", 0.1275, 0.793, 0.7058], ["O", 0.4119, 0.9608, 0.6701], ["O", 0.9153, 0.7645, 0.4278], ["La", 0.769, 0.8776, 0.3169], ["O", 0.0128, 0.2469, 0.8508], ["O", 0.4616, 0.2097, 0.7916], ["O", 0.0026, 0.7446, 0.598], ["O", 0.1794, 0.4936, 0.3537], ["O", 0.7112, 0.4978, 0.4243], ["Ta", 0.0366, 0.5007, 0.3906], ["O", 0.6297, 0.5512, 0.8044], ["O", 0.1094, 0.0775, 0.5764], ["Ta", 0.7214, 0.69, 0.4398], ["O", 0.1892, 0.8549, 0.4929], ["O", 0.0645, 0.5493, 0.4672], ["O", 0.5092, 0.8161, 0.3211], ["O", 0.186, 0.3858, 0.5112], ["La", 0.795, 0.2475, 0.8913], ["O", 0.3358, 0.6778, 0.6811], ["O", 0.5723, 0.7232, 0.7192], ["O", 0.0899, 0.0996, 0.4461], ["O", 0.6037, 0.4295, 0.5589], ["O", 0.0398, 0.2261, 0.739], ["O", 0.7718, 0.9525, 0.632], ["O", 0.5755, 0.78, 0.8286], ["O", 0.7482, 0.971, 0.8893], ["O", 0.7383, 0.7012, 0.5165], ["La", 0.9972, 0.9957, 0.872], ["La", 0.2888, 0.2658, 0.773], ["Ta", 0.5337, 0.3469, 0.6311], ["O", 0.8143, 0.2942, 0.7974], ["H", 0.2335, 0.2591, 0.2326], ["H", 0.8651, 0.5022, 0.2131], ["H", 0.0497, 0.256, 0.2454], ["H", 0.0303, 0.3892, 0.2387], ["H", 0.7044, 0.9445, 0.925], ["H", 0.2869, 0.2456, 0.9054], ["H", 0.0871, 0.3226, 0.8712], ["H", 0.6712, 0.8941, 0.863]]}, "structure_after_r2scan": {"lattice_angstrom": [[11.0, 0.0, 0.0], [-5.5, 9.526, 0.0], [0.0, 0.0, 24.419]], "sites_fractional": [["Mo", 0.1224, 0.6657, 0.0698], ["S", 0.7891, 0.333, 0.0072], ["S", 0.7886, 0.3294, 0.1337], ["Mo", 0.2905, 0.9992, 0.0696], ["S", 0.955, 0.6644, 0.0058], ["S", 0.9577, 0.6674, 0.1343], ["Mo", 0.1242, 0.1675, 0.0699], ["S", 0.789, 0.8305, 0.0057], ["S", 0.7895, 0.8327, 0.134], ["Mo", 0.2904, 0.4999, 0.0707], ["S", 0.9574, 0.1669, 0.0059], ["S", 0.9563, 0.1647, 0.1335], ["Mo", 0.4567, 0.832, 0.0704], ["S", 0.1246, 0.4997, 0.0063], ["S", 0.123, 0.5, 0.1344], ["Mo", 0.4569, 0.3319, 0.0702], ["S", 0.1225, 0.9993, 0.0062], ["S", 0.1231, 0.9997, 0.1327], ["Mo", 0.6229, 0.6653, 0.0703], ["S", 0.2911, 0.3341, 0.0062], ["S", 0.2905, 0.3326, 0.1342], ["Mo", 0.7894, 0.9983, 0.0695], ["S", 0.4564, 0.6656, 0.0062], ["S", 0.4571, 0.6662, 0.1346], ["Mo", 0.6221, 0.1639, 0.0699], ["S", 0.29, 0.832, 0.0058], ["S", 0.2895, 0.8326, 0.134], ["Mo", 0.79, 0.4996, 0.0708], ["S", 0.4571, 0.1656, 0.0056], ["S", 0.4563, 0.1649, 0.1342], ["Mo", 0.9553, 0.8311, 0.0698], ["S", 0.6236, 0.499, 0.0063], ["S", 0.6226, 0.4987, 0.1346], ["Mo", 0.9574, 0.3331, 0.0704], ["S", 0.6217, 0.9978, 0.0058], ["S", 0.624, 0.9985, 0.1342], ["La", 0.765, 0.0884, 0.4376], ["O", 0.0006, 0.4562, 0.7093], ["O", 0.076, 0.8288, 0.8983], ["O", 0.2917, 0.4748, 0.7501], ["Ta", 0.0609, 0.3892, 0.7675], ["O", 0.2153, 0.438, 0.6421], ["O", 0.1656, 0.0015, 0.7932], ["O", 0.834, 0.7046, 0.7269], ["O", 0.7049, 0.8509, 0.4195], ["La", 0.1416, 0.615, 0.6411], ["O", 0.4844, 0.418, 0.7053], ["La", 0.5405, 0.8775, 0.6204], ["La", 0.7697, 0.4536, 0.7451], ["O", 0.8894, 0.878, 0.8018], ["O", 0.276, 0.9491, 0.3232], ["La", 0.1083, 0.234, 0.3597], ["La", 0.7973, 0.7511, 0.6355], ["O", 0.433, 0.2144, 0.4124], ["Ta", 0.0939, 0.6848, 0.8612], ["Ta", 0.3582, 0.8304, 0.4935], ["O", 0.9894, 0.5247, 0.9038], ["O", 0.8646, 0.4014, 0.361], ["O", 0.0168, 0.9512, 0.6831], ["O", 0.953, 0.1786, 0.5356], ["Ta", 0.521, 0.3891, 0.3812], ["La", 0.4469, 0.5229, 0.5328], ["O", 0.9962, 0.3105, 0.4301], ["O", 0.289, 0.188, 0.877], ["Ta", 0.0389, 0.855, 0.7449], ["O", 0.0567, 0.6752, 0.3662], ["Ta", 0.4669, 0.0999, 0.7222], ["Ta", 0.7074, 0.7156, 0.7846], ["O", 0.8491, 0.1096, 0.3443], ["O", 0.7339, 0.5055, 0.653], ["La", 0.1222, 0.9629, 0.2629], ["O", 0.9849, 0.4647, 0.5719], ["La", 0.1505, 0.9169, 0.41], ["O", 0.7922, 0.2875, 0.4945], ["La", 0.2254, 0.9661, 0.6169], ["La", 0.8347, 0.5937, 0.3209], ["O", 0.5314, 0.0532, 0.2705], ["O", 0.3185, 0.7788, 0.5711], ["O", 0.5344, 0.9896, 0.5047], ["O", 0.3636, 0.3972, 0.3523], ["La", 0.7429, 0.2379, 0.2944], ["O", 0.472, 0.1745, 0.592], ["O", 0.154, 0.5599, 0.8115], ["La", 0.3885, 0.7278, 0.7815], ["La", 0.9044, 0.6158, 0.5233], ["Ta", 0.1537, 0.1984, 0.514], ["O", 0.9992, 0.6893, 0.7973], ["O", 0.5379, 0.658, 0.6188], ["La", 0.9944, 0.1478, 0.6461], ["La", 0.5474, 0.232, 0.5009], ["O", 0.3449, 0.2704, 0.509], ["La", 0.4115, 0.6361, 0.3833], ["Ta", 0.3955, 0.5242, 0.6739], ["O", 0.3566, 0.8499, 0.4098], ["O", 0.509, 0.5333, 0.4393], ["O", 0.2946, 0.7964, 0.8625], ["O", 0.6645, 0.6515, 0.353], ["La", 0.417, 0.052, 0.8607], ["O", 0.6256, 0.1612, 0.8999], ["O", 0.6133, 0.3716, 0.3193], ["O", 0.1637, 0.2019, 0.2579], ["O", 0.3853, 0.6764, 0.4791], ["O", 0.9867, 0.2957, 0.2522], ["O", 0.4665, 0.9705, 0.7761], ["O", 0.4042, 0.3892, 0.6132], ["O", 0.0372, 0.9934, 0.341], ["O", 0.3172, 0.1232, 0.698], ["O", 0.6241, 0.2509, 0.6877], ["Ta", 0.4544, 0.9585, 0.3367], ["Ta", 0.9873, 0.3606, 0.5117], ["O", 0.6003, 0.0993, 0.378], ["O", 0.8937, 0.796, 0.2632], ["O", 0.8723, 0.4709, 0.2475], ["O", 0.1449, 0.801, 0.7026], ["O", 0.424, 0.9659, 0.6653], ["O", 0.9111, 0.7516, 0.4352], ["La", 0.7715, 0.882, 0.3176], ["O", 0.0882, 0.2848, 0.8444], ["O", 0.4903, 0.2191, 0.7872], ["O", 0.0021, 0.7496, 0.595], ["O", 0.1763, 0.4945, 0.3555], ["O", 0.7007, 0.4887, 0.4258], ["Ta", 0.0368, 0.5066, 0.3937], ["O", 0.6677, 0.5454, 0.8107], ["O", 0.1216, 0.0931, 0.5793], ["Ta", 0.7176, 0.6875, 0.4393], ["O", 0.2099, 0.8761, 0.4968], ["O", 0.0554, 0.5528, 0.4706], ["O", 0.5105, 0.8236, 0.3216], ["O", 0.1877, 0.3902, 0.5139], ["La", 0.8506, 0.2683, 0.8873], ["O", 0.3663, 0.693, 0.6828], ["O", 0.5783, 0.6956, 0.7306], ["O", 0.0955, 0.1045, 0.4472], ["O", 0.6324, 0.4308, 0.5568], ["O", 0.06, 0.2285, 0.7363], ["O", 0.7782, 0.9595, 0.6353], ["O", 0.612, 0.784, 0.837], ["O", 0.8181, 0.0204, 0.8927], ["O", 0.717, 0.6942, 0.5164], ["La", 0.0322, 0.0074, 0.8718], ["La", 0.3054, 0.2676, 0.7716], ["Ta", 0.5534, 0.3533, 0.6291], ["O", 0.8749, 0.3232, 0.7972], ["H", 0.2593, 0.2779, 0.2543], ["H", 0.8472, 0.4958, 0.2132], ["H", 0.06, 0.2682, 0.2461], ["H", 0.0215, 0.3924, 0.241], ["H", 0.7603, 0.9856, 0.9251], ["H", 0.3268, 0.2634, 0.9033], ["H", 0.1537, 0.3584, 0.8683], ["H", 0.675, 0.8706, 0.8571]]}, "definitions": "The barrier for holes is the channel's valence edge less the insulator's, and that for electrons is the insulator's conduction edge less the channel's. By our own rule, the glass's valence edge passes over one filled level for every 20 anions, which in oxides usually puts it 0.2 to 0.7 eV under the highest, and with nitrogen can put it further. Its conduction edge passes over up to as many empty levels that are spread over fewer than ten atoms.", "run_times": ["r²SCAN and HSE06 on the channel in our DFT code, 2 runs (3 to 12 atoms): 8 to 30 s each on 16 vCPUs (AMD EPYC, Intel Xeon).", "melt, quench and vibrations of the glass with PET-MAD, 6 runs (93 atoms): 707 to 1,874 s each on 4 vCPUs (AMD EPYC, Intel Xeon).", "r²SCAN relaxation of the glass in our DFT code, 6 runs (93 atoms): 169 to 746 s each on 16 vCPUs (AMD EPYC, Intel Xeon).", "levels of the glass in our DFT code, once with HSE06 and twice with dielectric-dependent PBE0, 6 runs (93 atoms): 213 to 417 s each on 16 vCPUs (AMD EPYC, Intel Xeon).", "melt and quench of the film with PET-MAD, 16 runs (116 atoms): 1,809 to 2,712 s each on 4 vCPUs (AMD EPYC).", "relaxation of the sheet on the film with PET-MAD and D3, 16 runs (152 atoms): 348 to 884 s each on 4 vCPUs (AMD EPYC).", "r²SCAN+rVV10 relaxation of the stack in our DFT code, 16 runs (152 atoms): 69 to 183 s each on 16 vCPUs (AMD EPYC, Intel Xeon)."]}